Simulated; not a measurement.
{"formula": "Zr3Mn", "space_group": "Cmcm", "property": "relaxed structure and formation energy", "method": {"name": "r²SCAN", "program": "dft", "known_error": "On magnetic metals in our tests, it missed measured formation enthalpies by 0.08 eV per atom and volumes by 2% on average. Its competing phases and elements may have used any of our builds. Put on one zero, their energies agreed within 0.13 meV per atom in nine of ten, but about one magnetic run in fifty ended in another state."}, "notes": ["A learned potential took the relaxation's first steps, and DFT finished it. No distortion of lower symmetry was looked for, except any that an order of spins or orbitals brings, so the crystal may be unstable against one.", "The hull is built from a list of measured and predicted phases of these elements, in the same method. Most of those were relaxed by a learned potential and then loosely by DFT, which in a few left the potential's cell as it was.", "In our tests the cohesive energies of 22 transition metals missed by 0.4 eV per atom on average, and a compound carries its elements' errors in proportion.", "The states at the Fermi level are averaged over about 0.1 eV.", "A label such as Zr1 counts that element's sites, in the structure's order.", "The formation energy is relative to ω-Zr (lower in r²SCAN than its usual form) and antiferromagnetic δ-Mn (lower in r²SCAN than its usual form).", "r²SCAN can give a metal moments that are too large, or that the real one lacks, and can choose the wrong order."], "caution": "Some of these results are doubtful; see the notes after them.", "values": {"formation_energy_eV_per_atom": 0.014, "energy_above_hull_meV_per_atom": 78, "cohesive_energy_eV_per_atom": 5.06, "band_gap_eV": 0.0, "states_at_fermi_level_per_eV_per_atom": 1.08, "unenhanced_sommerfeld_coefficient_mJ_per_K2_per_mol_of_atoms": 2.55, "density_g_per_cm3": 6.4, "volume_Å3_per_atom": 21.3, "magnetic_order": "antiferromagnetic", "kind_of_order_is_decided_in_this_method": true, "net_moment_μB_per_formula_unit": 0.0, "dimensions_of_bonding": 3, "is_polar": false, "nearest_neighbours_Å": {"Zr–Mn": 2.81}, "neighbours": {"Zr1": "3 Mn (2 at 2.87 and 1 at 3.26 Å) and 10 Zr (2 at 3.21, 4 at 3.28 and 4 at 3.29 Å)", "Zr2": "3 Mn (2 at 2.81 and 1 at 3.11 Å) and 9 Zr at 3.05 to 3.29 Å [anticuboctahedron]", "Mn": "9 Zr at 2.81 to 3.26 Å and 2 Mn at 3.21 Å"}, "lowest_mixture_of_other_formulas": [{"formula": "Zr", "share_of_atoms": 0.625}, {"formula": "ZrMn2", "space_group": "P6_3/mmc", "share_of_atoms": 0.375, "formation_energy_eV_per_atom": -0.171, "structure_is_from": "the Materials Project"}], "energy_above_that_mixture_meV_per_atom": 78}, "structure": {"cell": {"a": 3.206, "b": 11.287, "c": 9.419}, "sites": [["Zr", "4c", 0, 0.0518, 0.25], ["Zr", "8f", 0, 0.369, 0.0402], ["Mn", "4c", 0, 0.7627, 0.25]], "relaxed_in": "r²SCAN", "before_relaxation": {"source": "a calculated one from the Alexandria database", "space_group": "Cmcm", "cell": {"a": 3.32, "b": 11.059, "c": 8.8}, "sites": [["Zr", "4c", 0, 0.069, 0.25], ["Zr", "8f", 0, 0.3613, 0.0597], ["Mn", "4c", 0, 0.7577, 0.25]]}}, "notes_on_the_results": {"notes": ["Learned potentials relaxed some other structures of this formula and put them higher, and DFT didn't calculate them, so one may still be lower.", "Against the structure on which the magnetic orders were first compared, the lowest one's relaxation strains the crystal by up to 1.1% and shifts atoms by up to 0.04 Å."]}, "run_times": {"relaxation_and_ground_state": ["The learned potential PET-OMat, first guess at the structure, which DFT may not use (8 atoms): 9 s on 4 vCPUs (AMD EPYC).", "r²SCAN single point, 5 runs (8 atoms, spin-polarised): from 14 s (81 k-points) to 26 s (288 k-points, light settings) on 4 vCPUs (AMD EPYC), summing to 1.8 min.", "r²SCAN single point, 13 runs (spin-polarised): from 9 s (16 atoms, 144 k-points, light settings) to 31 s (16 atoms, 320 k-points) on 16 vCPUs (AMD EPYC), summing to 4.0 min.", "r²SCAN relaxation, 4 runs (spin-polarised): from 7 s (8 atoms, 240 k-points, 3 steps) to 36 s (8 atoms, 288 k-points, 11 steps) on 16 vCPUs (AMD EPYC), summing to 95 s.", "r²SCAN single point with band energies (16 atoms, 320 k-points, bands at 137 k-points, spin-polarised): 56 s on 16 vCPUs (AMD EPYC).", "Together these used 1.9 vCPU-hours."]}}